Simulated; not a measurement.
{"formula": "LaOF", "space_group": "P4/nmm", "property": "band gap under pressure", "method": {"name": "r²SCAN, from cells of slightly less and more volume with the shape and atoms relaxed, at 0 K", "program": "dft", "known_error": "In our tests of r²SCAN on nine mostly stiff crystals without moments, the gap's dE/d ln V was on average 1.0 eV from the measured one and its dE/dP 7 meV per GPa, though a soft crystal's error per GPa can be many times that."}, "notes": ["The remaining notes are on the crystal's structure and ground state.", "The gap in r²SCAN is typically 20 to 30% too narrow, by our tests."], "structure": {"origin_choice": 2, "cell": {"a": 4.077, "c": 5.826}, "sites": [["La", "2c", 0.25, 0.25, 0.2156], ["O", "2a", 0.75, 0.25, 0], ["F", "2b", 0.75, 0.25, 0.5]], "relaxed_in": "r²SCAN", "starting_structure": "a guess, made by putting other elements into another crystal's structure, and relaxing or resizing it with learned potentials"}, "values": {"gap_slope_with_pressure_meV_per_GPa": 13.9, "gap_slope_with_log_volume_eV": -1.6, "least_direct_gap_slope_with_log_volume_eV": -1.59, "hydrostatic_bulk_modulus_GPa": 114}, "ground_state": {"method": "r²SCAN", "program": "dft", "energy_above_hull_meV_per_atom": 0, "band_gap_eV": 5.05, "magnetic_order": "none"}, "notes_on_the_results": {"notes": ["With 2% less and more volume (steps of 0.02 in ln V), and the shape and atoms relaxed, the pressure changes by +2.39 and −2.18 GPa, which is a bulk modulus of 114 GPa. Each 1% of volume changes a by 0.32% and c by 0.37%.", "The r²SCAN gap changes by +31 meV when squeezed and by −33 meV when stretched, so dE/d ln V is −1.60 eV and dE/dP is 13.9 meV per GPa.", "The least direct gap changes by +31 meV when squeezed and by −32 meV when stretched, so its dE/d ln V is −1.59 eV and its dE/dP is 13.9 meV per GPa.", "The remaining notes are on the crystal's structure and ground state.", "The crystal's relaxation began in space group P2_1/c with 12 atoms in the primitive cell, and ended within 0.03 Å of the higher symmetry of space group P4/nmm."]}, "run_times": {"this_property": ["r²SCAN relaxation in a fixed cell, 5 runs (6 atoms, 392 k-points): from 15 s (1 step) to 22 s (3 steps) on 4 vCPUs (Intel Xeon), summing to 90 s.", "r²SCAN single point with band energies, 3 runs (6 atoms, 96 k-points, bands at 68 k-points): 9 to 11 s each on 4 vCPUs (Intel Xeon), summing to 30 s.", "Together these used 8.0 vCPU-minutes."]}}